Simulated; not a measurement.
{"formula": "Rb3FeSe4", "space_group": "C2", "property": "electric field gradients and quadrupole couplings", "method": {"name": "r²SCAN+rVV10", "program": "dft", "known_error": "In our tests on 74 crystals, none a known magnet or with a U, 83 quadrupole couplings lay typically 10% from the measured ones, but small ones can be far off, and in four salts with nearly degenerate d orbitals Fe's Mössbauer splittings were mostly 1.6 to 3 times too large."}, "notes": ["The gradients are for atoms at rest. Vzz is the tensor's principal value of largest size. A coupling is the size of eQVzz/h, for the isotope's tabulated quadrupole moment Q (Stone, IAEA, INDC(NDS)-0833, 2021). A site's number counts its element's sites in the structure's order.", "The gradients are those of the magnetic state, whose order, uneven filling of the orbitals or slight distortion can give a site a gradient or an asymmetry that the structure's symmetry forbids. Where it makes a site's atoms differ, the largest is given. An NQR line leaves out the hyperfine field of that order, which would split it.", "The remaining notes are on the crystal's structure and ground state.", "Without a U, the gap in r²SCAN+rVV10 of a compound with moments on an open d shell can be several times too narrow.", "r²SCAN+rVV10 can choose the wrong magnetic order, or give one to a crystal that really has none."], "values": {"sites": {"Rb1": {"Vzz_1e21_V_per_m2": 4.75, "asymmetry": 0.77, "Vzz_axis": "at 72° to its shortest bond (to Se)", "isotope": "87Rb", "quadrupole_coupling_size_MHz": 15.3, "highest_NQR_line_MHz": 8.38}, "Rb2": {"Vzz_1e21_V_per_m2": 2.26, "asymmetry": 0.77, "Vzz_axis": "at 54° to its shortest bond (to Se)", "isotope": "87Rb", "quadrupole_coupling_size_MHz": 7.3, "highest_NQR_line_MHz": 4.0}, "Fe": {"Vzz_1e21_V_per_m2": -5.9, "asymmetry": 0.29}, "Se1": {"Vzz_1e21_V_per_m2": 52.4, "asymmetry": 0.28}, "Se2": {"Vzz_1e21_V_per_m2": 5.76, "asymmetry": 0.6}}}, "structure": {"cell": {"a": 14.042, "b": 6.811, "c": 5.631, "beta": 102.93}, "sites": [["Rb", "2a", 0, 0, 0], ["Rb", "4c", 0.2069, 0.3273, 0.757], ["Fe", "2b", 0, 0.6763, 0.5], ["Se", "4c", 0.0597, 0.4857, 0.1876], ["Se", "4c", 0.146, 0.8405, 0.6525]], "relaxed_in": "r²SCAN+rVV10", "starting_structure": "a calculated one from the Alexandria database"}, "ground_state": {"method": "r²SCAN+rVV10", "program": "dft", "energy_above_hull_meV_per_atom": 67, "magnetic_order": "antiferromagnetic"}, "notes_on_the_results": {"notes": ["The remaining notes are on the crystal's structure and ground state.", "The crystal's relaxation began in space group Imm2 with 8 atoms in the primitive cell, and didn't keep that symmetry."]}, "run_times": {"this_property": ["r²SCAN+rVV10 single point with electric field gradients (16 atoms, 240 k-points, spin-polarised): 2.2 min on 16 vCPUs (Intel Xeon)."]}}